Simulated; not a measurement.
{"formula": "GdAgGe", "space_group": "P-62m", "property": "relaxed structure and ground state", "method": {"name": "LDA", "program": "dft", "in_general": "The crystal is relaxed with density functional theory in a plane-wave PAW code, using LDA, the local density approximation, with spin. DFT starts from a learned potential's guess (PET-MAD or PET-OMat) where that lies near the starting structure, and from the starting structure too where the guess goes far. A few collinear magnetic orders are tried wherever a moment survives, and the relaxation keeps the starting symmetry unless such an order lowers it. All this is at 0 K, for perfectly ordered crystals, without zero-point energy, spin–orbit coupling, a Hubbard U or long-range dispersion forces.", "caveats": ["Its PAW files were made for PBE, and in tests two programs' LDA formation energies typically differed by 0.01 eV per atom, and by 0.02 in oxides."]}, "values": {"volume_Å3_per_atom": 19.67, "density_g_per_cm3": 9.51, "formation_energy_eV_per_atom": -0.711, "band_gap_eV": 0.0, "magnetic_order": "antiferromagnetic", "net_spin_moment_μB_per_formula_unit": 0.0, "largest_atomic_spin_moment_μB": 6.95}, "structure": {"cell": {"a": 7.003, "c": 4.167}, "sites": [["Gd", "3f", 0.4171, 0, 0], ["Ag", "3g", 0.751, 0, 0.5], ["Ge", "1a", 0, 0, 0], ["Ge", "2d", "1/3", "2/3", 0.5]], "relaxed_in": "LDA", "starting_structure": "a measured one from the Crystallography Open Database", "before_relaxation": {"space_group": "P-62m", "cell": {"a": 7.165, "c": 4.234}, "sites": [["Gd", "3f", 0.4167, 0, 0], ["Ag", "3g", 0.7513, 0, 0.5], ["Ge", "1a", 0, 0, 0], ["Ge", "2d", "1/3", "2/3", 0.5]]}}, "measured": ["Measured at an unlisted temperature: a = 7.165 Å and c = 4.234 Å (Gibson et al., Journal of Alloys and Compounds, 1996; COD 1509361). The relaxed volume is 6.0% smaller. In the measured cell, the relaxed fractional coordinates put every atom within 0.01 Å of its measured place."], "notes_on_the_results": {"notes": ["Relaxed GdAgGe: space group P-62m, 9 atoms in the primitive cell, 19.67 Å³ per atom, 9.51 g/cm³", "Neighbours: Gd has 5 Ge (1 at 2.92 and 4 at 2.96 Å), 6 Ag (2 at 3.13 and 4 at 3.29 Å) and 4 Gd at 3.64 Å. Ag has 4 Ge (2 at 2.68 and 2 at 2.72 Å), 2 Ag at 3.02 Å and 6 Gd (2 at 3.13 and 4 at 3.29 Å). Ge1 has 6 Ag at 2.72 Å and 3 Gd at 2.92 Å. Ge2 has 3 Ag at 2.68 Å and 6 Gd at 2.96 Å.", "Formation energy: −0.711 eV per atom, from hcp Gd (space group P6_3/mmc, antiferromagnetic in LDA, unlike the real metal), fcc Ag (space group Fm-3m) and Ge (space group Fd-3m).", "Magnetism: undecided, since the lowest states are too close to rank with confidence. One has a net moment of 7.0 μB per formula unit, and the results here are for another, which is antiferromagnetic, with no net moment. Spins are opposed in 1/3 of the Gd–Gd pairs at 3.64 Å and in none at 4.17 Å. The spins form (100) layers 1.0 to 2.5 Å apart, three up and three down. The moments within atomic spheres, whose radii are about 0.4 of each atom's shortest bond and so grow with it, are Gd ±6.95 μB.", "This is the lowest state found from nine collinear starts. On the structure relaxed from parallel spins, rougher runs with fewer k-points give the states these energies in meV per Gd, by the share of Gd–Gd pairs that are opposed: this order (1/3 at 3.64 Å, none at 4.17 Å and 2/3 at 5.06 Å), −1.1; parallel, 0; 2/3 at 3.64 Å, none at 4.17 Å and 2/3 at 5.06 Å, +1.8; 2/3 at 3.64 Å, none at 4.17 Å and none at 5.06 Å, +2.7. With the full k-points, and relaxed only where that promised a gain, this state lies 1.7 meV per Gd below parallel spins. Relaxing this order promised next to no gain, so its structure is the one to which the parallel start relaxed. The list leaves out further states, from +3.0 up.", "Band gap (LDA): none, as the valence and conduction bands overlap, by at least 0.21 eV. The density of states at the Fermi level, averaged over about 0.1 eV, is 0.13 per eV per atom."]}, "run_times": {"this_calculation": ["LDA single point, 11 runs (spin-polarised): from 9 s (9 atoms, 96 k-points) to 45 s (9 atoms, 576 k-points) on 4 vCPUs (AMD EPYC), summing to 3.8 min.", "LDA single point, 6 runs (18 atoms, spin-polarised): from 21 s (162 k-points, light settings) to 2.2 min (288 k-points) on 16 vCPUs, summing to 4.3 min.", "LDA relaxation (9 atoms, 243 k-points, spin-polarised, 6 steps): 29 s on 4 vCPUs (AMD EPYC).", "LDA single point with band energies, 2 runs (18 atoms, 288 k-points, spin-polarised): 66 s (bands at 15 k-points) and 2.8 min (bands at 170 k-points) on 16 vCPUs (AMD EPYC).", "Together these used 2.5 vCPU-hours."]}}